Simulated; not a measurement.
{"formula": "RbK3Mg2Ge2", "space_group": "Pm", "property": "band gap", "method": {"name": "HSE06, without phonons or spin–orbit coupling, but for the values that name the coupling", "program": "dft", "known_error": "In our tests on 27 semiconductors to which it gave under 1 eV, HSE06 missed the measured gap by 0.2 eV on average."}, "notes": ["Coordinates of k are in the reciprocal axes of the conventional cell."], "structure": {"cell": {"a": 6.78, "b": 6.359, "c": 6.872, "beta": 104.4}, "sites": [["Rb", "1a", 0, 0, 0], ["K", "1a", 0.3416, 0, 0.6661], ["K", "1b", 0.08, 0.5, 0.4006], ["K", "1b", 0.7371, 0.5, 0.7341], ["Mg", "2c", 0.5415, 0.2504, 0.2016], ["Ge", "1a", 0.7813, 0, 0.4531], ["Ge", "1b", 0.2988, 0.5, 0.9513]], "relaxed_in": "r²SCAN", "starting_structure": "a calculated one from the Open Quantum Materials Database"}, "values": {"band_gap_eV": 0.2, "gap_type": "indirect", "valence_top_at": "zone-boundary point k = (0.5, 0, −0.5)", "conduction_bottom_at": "Γ", "least_direct_gap_eV": 0.53, "least_direct_gap_at": "Γ", "band_gap_with_spin_orbit_eV": 0.2}, "ground_state": {"method": "r²SCAN", "program": "dft", "energy_above_hull_meV_per_atom": 52, "band_gap_eV": 0.18, "magnetic_order": "none"}, "notes_on_the_results": {"notes": ["Spin–orbit coupling doesn't change the gap in r²SCAN on this structure, and so is taken not to change HSE06's."]}, "run_times": {"this_property": ["HSE06 single point with band energies, 2 runs (8 atoms, 75 k-points): 28 s (bands at 6 k-points) and 54 s (bands at 7 k-points) on 16 vCPUs.", "r²SCAN+SOC single point with band energies (8 atoms, 60 k-points, with a search for the band edges over many further k-points): 44 s on 16 vCPUs (Intel Xeon).", "Together these used 34 vCPU-minutes.", "Of these, the runs added for a study of the band edges with spin–orbit coupling (methods run: r²SCAN+SOC) used 12 vCPU-minutes.", "A calculation may also rest on runs that weren't added for it."]}}